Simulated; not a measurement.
{"material": "amorphous Zn₇₃Sn₂₂In₅ oxide", "nominal_atomic_percent": {"In": 2.23, "O": 55.46, "Sn": 9.8, "Zn": 32.52}, "how_its_cells_were_made": "The learned potential PET-MAD-S 1.6 cooled 6 melts of about 101 atoms (starting temperature 3300 to 3500 K) at 75 to 230 K/ps, with its pressure corrected to DFT's, to 45% of their starting temperature, and then to 300 K in a few ps. VASP, in r²SCAN+rVV10 without spin, then relaxed each glass's atoms and volume at 0 K. Springs kept the hot anions from pairing. So fast a quench leaves more disorder than a real glass has, and the composition may really crystallise or unmix.", "cells": 6, "density": {"method": "The volume that VASP's r²SCAN+rVV10 gave after the learned potential's quench.", "known_error": "It was 4% from the measured density (root mean square) in 45 oxide glasses and dense films.", "g_per_cm3": 5.96}, "thermal_conductivity": {"method": "Calculated by the harmonic theory of Allen and Feldman, in r²SCAN+rVV10 without spin, by our plane-wave PAW DFT code. That relaxed each cell's atoms again at its volume, to 0.003 eV/Å, and found its force constants by perturbation theory, at 500 eV and Γ. They were interpolated to 4×4×4 wavevectors, with the long-ranged forces of the Born charges. A mode's diffusivity sums its couplings to the others by the heat flux, and we gave that sum's delta function a Gaussian's standard deviation of 0.94 to 0.97 meV, which is four spacings of the lower half of the modes. The modes have Bose–Einstein statistics, and the structure is frozen at every temperature. Anharmonicity, the long free paths of sound waves, any electrons' heat and a film's interfaces are left out.", "known_error": "It usually reads low, and it failed its check on films. For about 55 bulk oxide glasses at room temperature, it gave a median 0.8 of the measured value, and 0.65 to 1.1 for eight in ten. About a quarter of those were measured as diffusivities, which we multiplied by our own heat capacities. For 19 oxide and nitride films the median was 0.8 too, but that range was 0.5 to 1.6, and it predicted the changes between one laboratory's films no better than assuming none. In–Zn and In–Ga–Zn oxides read 0.45 to 0.75, and no oxide of Hf or Zr could be checked. Other temperatures are nearly unchecked, and the cold values can be much lower still, as Si₃N₄'s was at 100 K.", "numerical_tests": "In tests on three to fourteen oxide cells each, other k-points, a higher cutoff or HSE06 moved the value at 300 K by under 2%. Twice the atoms moved Al₂O₃'s by 2%, and SiO₂'s by −1 ± 8%. VASP's force constants, with our own sum, agreed within 3% in two cells.", "at_300_k_w_per_m_k": 0.791, "its_standard_error_over_the_cells": 0.02, "by_cell_at_300_k_w_per_m_k": {"1": 0.736, "2": 0.801, "3": 0.77, "4": 0.76, "5": 0.885, "6": 0.797}, "thermal_diffusivity_at_300_k_mm2_per_s": 0.297, "by_temperature_w_per_m_k": {"100 K": 0.459, "150 K": 0.595, "200 K": 0.687, "250 K": 0.749, "300 K": 0.791, "400 K": 0.842, "500 K": 0.87, "600 K": 0.886}}, "minimum_thermal_conductivity": {"method": "Cahill and Pohl's formula, for comparison, with the speeds of sound from Voigt's averages of VASP's r²SCAN+rVV10 elastic constants. For those a learned potential proposed how the ions follow a strain.", "known_error": "For about 75 oxides and nitrides, the value at 300 K was a median 1.0 times the measured one, and 0.7 to 1.6 for eight in ten. Such cells' Young's moduli average about a fifth under the measured ones, so the speeds are probably a tenth low.", "longitudinal_and_transverse_speeds_km_per_s": [5.14, 2.53], "at_300_k_w_per_m_k": 0.94, "at_high_temperature_w_per_m_k": 1.1}, "thermodynamics": {"method": "Our harmonic sums over the same r²SCAN+rVV10 modes of our DFT code, at constant volume.", "known_error": "They weren't checked against measurements. They leave out anharmonicity, expansion, the glass transition and the configurational entropy.", "heat_capacity_j_per_g_k": {"100 K": 0.208, "150 K": 0.297, "200 K": 0.364, "250 K": 0.412, "300 K": 0.447, "400 K": 0.489, "500 K": 0.513, "600 K": 0.527}, "vibrational_entropy_at_300_k_j_per_k_and_mole_of_atoms": 22.6, "zero_point_energy_mev_per_atom": 60.3}, "vibrations": {"method": "Our sums over the same harmonic r²SCAN+rVV10 modes and Allen–Feldman diffusivities of our DFT code, with the cells pooled. A participation ratio is 1 where all atoms share a mode's energy equally.", "known_error": "They weren't checked against measurements. In four cells of various glasses, VASP's wavenumbers agreed within about 5 cm⁻¹ (root mean square). So small a cell describes the lowest band poorly, and overstates a localised mode's participation ratio.", "columns": ["per cent of the modes", "their mean diffusivity in mm²/s", "per cent of the conductivity at 300 K", "their mean participation ratio at Γ", "per cent of the infrared intensity at Γ, by the Born charges of every cell"], "by_wavenumber_per_cm": {"0 to 50": [1.8, 0.827, 6.3, 0.15, 0.3], "50 to 100": [10.3, 0.419, 18.0, 0.3, 1.2], "100 to 150": [13.6, 0.374, 21.0, 0.34, 2.2], "150 to 200": [9.9, 0.363, 14.4, 0.38, 3.6], "200 to 250": [8.5, 0.293, 9.7, 0.39, 4.6], "250 to 300": [7.3, 0.201, 5.4, 0.36, 7.2], "300 to 350": [6.1, 0.171, 3.6, 0.26, 11.3], "350 to 400": [5.8, 0.186, 3.5, 0.23, 15.4], "400 to 450": [6.4, 0.226, 4.4, 0.24, 19.5], "450 to 500": [6.7, 0.241, 4.5, 0.27, 13.0], "500 to 550": [6.5, 0.236, 4.0, 0.25, 7.6], "550 to 600": [6.2, 0.201, 2.9, 0.21, 5.5], "600 to 650": [5.0, 0.15, 1.6, 0.16, 4.2], "650 to 700": [3.9, 0.095, 0.7, 0.1, 2.9], "700 to 750": [1.6, 0.033, 0.1, 0.04, 1.1], "750 to 800": [0.3, 0.007, 0.0, 0.02, 0.4]}}, "dielectric_response": {"method": "Perturbation theory in r²SCAN+rVV10 by our DFT code, on a shifted 2×2×2 mesh, with the ions' part from the harmonic modes at Γ. One soft mode can dominate that part in a cell, so these are medians over every cell.", "known_error": "These weren't themselves checked against measurements. In 356 oxide cells both constants were a median 2% above those of a method in VASP, whose static constant erred by about 25% against measured oxides. That one was 1.6 to 1.8 times too high for five of nine films with much La or Zr, and only 0.4 to 0.6 of the four highest measured constants, those of Nb₂O₅, SrTa₂O₆, LaLuO₃ and a bismuth borate.", "electronic_dielectric_constant": 4.32, "static_dielectric_constant": 15.1, "mean_born_charges_e": {"In": 3.18, "O": -2.07, "Sn": 3.92, "Zn": 2.13}}, "notes_on_the_results": {"remarks": ["3 of the 6 melts showed Bragg peaks at first, and ended amorphous only when cooled again, faster."]}, "run_times": ["r²SCAN+rVV10 relaxation, perturbation theory with a field and Allen–Feldman sums in our DFT code, 6 runs (99 to 101 atoms): 629 to 735 s each on 16 vCPUs (AMD EPYC)."]}